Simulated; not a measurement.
{"formula": "La2Pd4ZnSb3", "space_group": "P-4m2", "property": "optical response and colour of a metal", "method": {"name": "r²SCAN", "program": "dft", "known_error": "In our tests on 21 metals, its reflectance near 633 nm missed the measured one by 4 percentage points in the median, but by 19 to 28 in copper, TiN and AuAl₂, and in an earlier test by 38 in VN."}, "notes": ["The spectrum is that of independent particles, without local fields or spin–orbit coupling. The free electrons' damping isn't calculated, but taken as 0.1 eV. The transitions between bands are smeared by 0.1 eV, and their lifetimes, which would smooth peaks and dips, are left out.", "A reflectance is a flat surface's at normal incidence, and the colour is that of its mirror reflection in daylight. They and ε are means over polarisations. The film is free-standing and has that mean ε, and the sunlight is AM1.5G. The sphere is far smaller than the wavelength, and a value for a range is a mean over photon energy.", "r²SCAN misplaces the f levels of La, so the transitions from or to them are unreliable.", "The lowest plasmon is taken as the first energy at which ε₁ rises through zero with an ε₂ under 2, or under 5 if that zero is sharp. The strongest peak of energy loss can lie far higher. Over 8 eV ε₁ often grazes zero, so the plasmon can be many eV wide, and another zero could have counted. Its energy hasn't been tested against measurement."], "values": {"unscreened_plasma_energy_of_free_electrons_eV": 3.85, "least_unscreened_plasma_energy_over_polarisations_eV": 3.02, "polarisation_of_plasmon_and_onset": "across c", "lowest_plasmon_eV": 12.53, "interband_onset_eV": null, "reflectance_percent": {"450 nm": 40, "550 nm": 44, "633 nm": 47, "650 nm": 47}, "permittivity_at_633_nm": {"ε1": 1.5, "ε2": 14}, "interband_ε2": {"0.5 eV": 75, "0.75 eV": 34, "1 eV": 19, "1.25 eV": 18, "1.5 eV": 15, "2 eV": 14, "3 eV": 9.7, "5 eV": 7.0}, "colour_CIELAB": {"L*": 73, "a*": 0, "b*": 6, "C*": 6}, "sunlight_absorbed_by_an_opaque_piece_percent": 47, "daylight_through_a_10_nm_film_percent": 34, "width_of_hyperbolic_range_eV": 0.0, "absorption_of_a_small_sphere_in_water_um2_per_um3": {"400 to 700 nm": 20, "700 to 1350 nm": 8.4}, "mean_interband_ε2_from_800_to_2500_nm": 28}, "structure": {"cell": {"a": 4.535, "c": 10.639}, "sites": [["La", "2g", 0, 0.5, 0.2453], ["Pd", "1a", 0, 0, 0], ["Pd", "1b", 0.5, 0.5, 0], ["Pd", "2g", 0, 0.5, 0.6204], ["Zn", "1c", 0.5, 0.5, 0.5], ["Sb", "1d", 0, 0, 0.5], ["Sb", "2g", 0, 0.5, 0.8649]], "relaxed_in": "r²SCAN", "starting_structure": "a calculated one from the Alexandria database"}, "ground_state": {"method": "r²SCAN", "program": "dft", "energy_above_hull_meV_per_atom": 28, "magnetic_order": "none"}, "notes_on_the_results": {"notes": ["The free electrons' plasma energy is 3.85 eV (4.2 across c and 3.0 along c). The plasmon is given for light polarised across c, where the crystal conducts best. That polarisation's ε₁ first rises through zero at 1.53 eV, but with an ε₂ of 14 that is too damped to count as a plasmon. The lowest zero that is sharp, or has little loss, is the plasmon at 12.53 eV.", "Up to 8 eV, the mean ε₂ of the transitions between bands has a local peak of 74 at 0.4 eV. For light polarised across c, the ε₂ of the transitions between bands is already over 1 at 0.3 eV, the lowest energy that is looked at, so no onset is given. A clear window, in which it stays under 1 just above the plasmon, is looked for only where the plasmon lies under 5 eV.", "At 633 nm, by axis, ε is 3.5 + 15i across c and −2.5 + 12i along c. Depending on the polarisation, it reflects 46% across c and 50% along c, a contrast of 4 points.", "The absorption of a small sphere of it in water has no strong, clear peak between 0.5 and 5 eV, but rises to 54 μm² per μm³ by 5 eV. The sphere's plasmon needs ε₁ near −3.5 and a small ε₂.", "From 4.90 eV to 5.67 eV, ε₁ is negative for one polarisation and positive for another, and that is the widest of several such stretches. But to count as hyperbolic it has to be larger in size than ε₂ in both, and no such range is 0.05 eV wide. Within that stretch it comes nearest at 5.16 eV, where ε is 1.9 + 6.9i across c and −1.1 + 7.4i along c."]}, "run_times": {"this_property": ["r²SCAN single point with independent-particle optics (10 atoms, 256 k-points, 128-point k-mesh for the optics, 185 bands, k·p interpolation between the k-points): 3.0 min on 4 vCPUs (AMD EPYC)."]}}